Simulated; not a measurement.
{"formula": "CeIr2", "space_group": "Fd-3m", "property": "magnetic order and moments", "units": {"net spin moment": "μB per formula unit", "spin moment of Ce": "μB"}, "notes": ["An atom's calculated moment is the spin within a sphere whose radius is about 0.4 of its shortest bond. That isn't what is measured: in an ionic crystal it leaves out part of the ion's spin, a tenth in one test. So no difference from a measured moment is worked out.", "A ground state's magnetic order is among collinear orders.", "A ground state's net spin moment is of the spins alone.", "A ground state's spin moment of Ce is of the spin within an atomic sphere.", "A hybrid's magnetic order is among a few collinear orders from r²SCAN's search.", "The starting structure is a calculated one from the Materials Project, with 6 atoms in the primitive cell.", "Each ground state has the lowest of a few collinear magnetic orders, which needn't be the real crystal's.", "A method without structure_from relaxed the crystal itself. Its time sums all of its runs on this crystal, with any search of magnetic orders. A method with structure_from starts from that ground state, whose runs its time leaves out, and so does one with relaxed_again_from, which then relaxes the crystal by its own method. Runs on elements and free atoms, which many crystals share, are mostly left out too. Machines differ, so like runs' times can differ severalfold. K-points are counted before symmetry."], "calculated": {"the local density approximation": [{"method": "LDA", "program": "our DFT code", "values": {"magnetic order": "none", "net spin moment": 0.0, "spin moment of Ce": 0.0}, "vCPU_hours": 1.3, "longest_run": "Our DFT code, LDA single point (12 atoms, 256 k-points, spin-polarised, light settings): 7.8 min on 4 vCPUs (Intel Xeon)"}], "GGAs": [{"method": "AM05", "program": "VASP 6.6.1", "values": {"magnetic order": "none", "net spin moment": 0.0, "spin moment of Ce": 0.0}}, {"method": "BLYP", "program": "our DFT code", "qualified_as": {"magnetic order": "undecided"}, "values": {"magnetic order": "ferromagnetic", "net spin moment": 0.44, "spin moment of Ce": 0.41}, "vCPU_hours": 3.4, "longest_run": "Our DFT code, BLYP single point (12 atoms, 256 k-points, spin-polarised, light settings): 9.6 min on 4 vCPUs (Intel Xeon)"}, {"method": "PBE", "program": "VASP 6.6.1", "values": {"magnetic order": "none", "net spin moment": 0.0, "spin moment of Ce": 0.0}}, {"method": "PBE", "program": "our DFT code", "values": {"magnetic order": "none", "net spin moment": 0.0, "spin moment of Ce": 0.0}, "vCPU_hours": 1.4, "longest_run": "Our DFT code, PBE single point (12 atoms, 256 k-points, spin-polarised, light settings): 8.2 min on 4 vCPUs (Intel Xeon)"}, {"method": "PBEsol", "program": "our DFT code", "values": {"magnetic order": "none", "net spin moment": 0.0, "spin moment of Ce": 0.0}, "vCPU_hours": 1.1, "longest_run": "Our DFT code, PBEsol single point (12 atoms, 256 k-points, spin-polarised, light settings): 7.9 min on 4 vCPUs (Intel Xeon)"}, {"method": "PBEsol", "program": "VASP 6.6.1", "values": {"magnetic order": "none", "net spin moment": 0.0, "spin moment of Ce": 0.0}}, {"method": "revPBE", "program": "our DFT code", "values": {"magnetic order": "none", "net spin moment": 0.0, "spin moment of Ce": 0.0}, "vCPU_hours": 2.1, "longest_run": "Our DFT code, revPBE single point (12 atoms, 256 k-points, spin-polarised, light settings): 8.8 min on 4 vCPUs (Intel Xeon)"}, {"method": "RPBE", "program": "our DFT code", "values": {"magnetic order": "none", "net spin moment": 0.0, "spin moment of Ce": 0.0}, "vCPU_hours": 0.64, "longest_run": "Our DFT code, RPBE single point (12 atoms, 256 k-points, spin-polarised, light settings): 78 s on 4 vCPUs (AMD EPYC)"}], "GGAs with dispersion forces": [{"method": "BEEF-vdW", "program": "VASP 6.6.1", "values": {"magnetic order": "none", "net spin moment": 0.0, "spin moment of Ce": 0.0}}, {"method": "optB86b-vdW", "program": "VASP 6.6.1", "values": {"magnetic order": "none", "net spin moment": 0.0, "spin moment of Ce": 0.0}}, {"method": "optB88-vdW", "program": "VASP 6.6.1", "qualified_as": {"magnetic order": "undecided"}, "values": {"magnetic order": "ferromagnetic", "net spin moment": 0.13, "spin moment of Ce": 0.12}}, {"method": "PBE+D3", "program": "our DFT code", "values": {"magnetic order": "none", "net spin moment": 0.0, "spin moment of Ce": 0.0}, "vCPU_hours": 0.52, "longest_run": "Our DFT code, PBE+D3 single point (12 atoms, 256 k-points, spin-polarised, light settings): 69 s on 4 vCPUs (AMD EPYC)"}, {"method": "rev-vdW-DF2", "program": "VASP 6.6.1", "values": {"magnetic order": "none", "net spin moment": 0.0, "spin moment of Ce": 0.0}}, {"method": "revPBE+D3", "program": "our DFT code", "values": {"magnetic order": "none", "net spin moment": 0.0, "spin moment of Ce": 0.0}, "vCPU_hours": 0.56, "longest_run": "Our DFT code, revPBE+D3 single point (12 atoms, 256 k-points, spin-polarised, light settings): 71 s on 4 vCPUs (Intel Xeon)"}, {"method": "rVV10", "program": "VASP 6.6.1", "values": {"magnetic order": "none", "net spin moment": 0.0, "spin moment of Ce": 0.0}}, {"method": "vdW-DF-cx", "program": "VASP 6.6.1", "values": {"magnetic order": "none", "net spin moment": 0.0, "spin moment of Ce": 0.0}}, {"method": "vdW-DF2", "program": "VASP 6.6.1", "values": {"magnetic order": "none", "net spin moment": 0.0, "spin moment of Ce": 0.0}}, {"method": "vdW-DF3-opt2", "program": "VASP 6.6.1", "values": {"magnetic order": "none", "net spin moment": 0.0, "spin moment of Ce": 0.0}}], "meta-GGAs": [{"method": "MS2", "program": "VASP 6.6.1", "values": {"magnetic order": "none", "net spin moment": 0.0, "spin moment of Ce": 0.0}}, {"method": "OFR2", "program": "VASP 6.6.1", "values": {"magnetic order": "none", "net spin moment": 0.0, "spin moment of Ce": 0.0}}, {"method": "revTPSS", "program": "VASP 6.6.1", "values": {"magnetic order": "none", "net spin moment": 0.0, "spin moment of Ce": 0.0}}, {"method": "r²SCAN", "program": "our DFT code", "qualified_as": {"magnetic order": "undecided"}, "values": {"magnetic order": "ferromagnetic", "net spin moment": 0.4, "spin moment of Ce": 0.36}, "vCPU_hours": 1.2, "longest_run": "Our DFT code, r²SCAN single point (6 atoms, 7×7×7 k-mesh, spin-polarised, light settings): 3.2 min on 4 vCPUs (Intel Xeon)"}, {"method": "r²SCAN", "program": "VASP 6.6.1", "values": {"magnetic order": "ferromagnetic", "net spin moment": 0.41, "spin moment of Ce": 0.38}}, {"method": "r²SCAN+D3", "program": "our DFT code", "qualified_as": {"magnetic order": "undecided"}, "values": {"magnetic order": "ferromagnetic", "net spin moment": 0.32, "spin moment of Ce": 0.29}, "vCPU_hours": 0.74, "longest_run": "Our DFT code, r²SCAN+D3 single point (12 atoms, 256 k-points, spin-polarised, light settings): 71 s on 4 vCPUs (AMD EPYC)"}, {"method": "r²SCAN+D4", "program": "our DFT code", "qualified_as": {"magnetic order": "undecided"}, "values": {"magnetic order": "ferromagnetic", "net spin moment": 0.35, "spin moment of Ce": 0.32}, "vCPU_hours": 1.4, "longest_run": "Our DFT code, r²SCAN+D4 single point with band energies (6 atoms, 9×9×9 k-mesh, bands at 72 k-points, spin-polarised): 4.5 min on 4 vCPUs (Intel Xeon)"}, {"method": "r²SCAN+rVV10", "program": "our DFT code", "qualified_as": {"magnetic order": "undecided"}, "values": {"magnetic order": "ferromagnetic", "net spin moment": 0.31, "spin moment of Ce": 0.28}, "vCPU_hours": 1.5, "longest_run": "Our DFT code, r²SCAN+rVV10 single point with density of states (6 atoms, 6×6×6 k-mesh, 12×12×12 k-mesh for the density of states, spin-polarised): 5.0 min on 4 vCPUs (Intel Xeon)"}, {"method": "r²SCAN-L", "program": "VASP 6.6.1", "values": {"magnetic order": "none", "net spin moment": 0.0, "spin moment of Ce": 0.0}}, {"method": "SCAN", "program": "VASP 6.6.1", "values": {"magnetic order": "ferromagnetic", "net spin moment": 0.44, "spin moment of Ce": 0.39}}], "hybrid functionals": [{"method": "B3LYP", "program": "our DFT code", "qualified_as": {"magnetic order": "its energy against the other sort of order wasn't established"}, "values": {"magnetic order": "ferromagnetic", "net spin moment": 0.94, "spin moment of Ce": 1.01}, "vCPU_hours": 2.7, "longest_run": "Our DFT code, r²SCAN single point (6 atoms, 7×7×7 k-mesh, spin-polarised, light settings): 3.2 min on 4 vCPUs (Intel Xeon)"}, {"method": "HSE06", "program": "our DFT code", "qualified_as": {"magnetic order": "its energy against the other sort of order wasn't established"}, "values": {"magnetic order": "ferromagnetic", "net spin moment": 0.98, "spin moment of Ce": 1.01}, "vCPU_hours": 3.1, "longest_run": "Our DFT code, r²SCAN single point (6 atoms, 9×9×9 k-mesh, spin-polarised): 4.0 min on 4 vCPUs (Intel Xeon)"}, {"method": "HSE06+D3", "program": "our DFT code", "values": {"magnetic order": "none", "net spin moment": 0.0, "spin moment of Ce": 0.0}, "vCPU_hours": 4.2, "longest_run": "Our DFT code, HSE06+D3 relaxation (6 atoms, 5×5×5 k-mesh, spin-polarised, 5 steps): 5.2 min on 16 vCPUs (Intel Xeon)"}, {"method": "HSEsol", "program": "our DFT code", "qualified_as": {"magnetic order": "its energy against the other sort of order wasn't established"}, "values": {"magnetic order": "ferromagnetic", "net spin moment": 0.97, "spin moment of Ce": 0.99}, "vCPU_hours": 2.6, "longest_run": "Our DFT code, r²SCAN single point (6 atoms, 7×7×7 k-mesh, spin-polarised, light settings): 3.2 min on 4 vCPUs (Intel Xeon)"}, {"method": "PBE0", "program": "our DFT code", "qualified_as": {"magnetic order": "its energy against the other sort of order wasn't established"}, "values": {"magnetic order": "ferromagnetic", "net spin moment": 0.99, "spin moment of Ce": 1.01}, "vCPU_hours": 3.3, "longest_run": "Our DFT code, r²SCAN single point (6 atoms, 9×9×9 k-mesh, spin-polarised): 4.1 min on 4 vCPUs (Intel Xeon)"}, {"method": "r²SCAN0", "program": "our DFT code", "qualified_as": {"magnetic order": "its energy against the other sort of order wasn't established"}, "values": {"magnetic order": "ferromagnetic", "net spin moment": 0.94, "spin moment of Ce": 1.02}, "vCPU_hours": 2.8, "longest_run": "Our DFT code, r²SCAN single point (6 atoms, 7×7×7 k-mesh, spin-polarised, light settings): 3.2 min on 4 vCPUs (Intel Xeon)"}, {"method": "r²SCANh", "program": "our DFT code", "qualified_as": {"magnetic order": "its energy against the other sort of order wasn't established"}, "values": {"magnetic order": "ferromagnetic", "net spin moment": 0.91, "spin moment of Ce": 0.98}, "vCPU_hours": 2.7, "longest_run": "Our DFT code, r²SCAN single point (6 atoms, 7×7×7 k-mesh, spin-polarised, light settings): 3.2 min on 4 vCPUs (Intel Xeon)"}]}, "without_a_value": [{"methods": ["LAK in VASP"], "why": "It gave no result. The electrons settled in another state when the bands were calculated."}, {"methods": ["r²SCAN in ABINIT"], "why": "Our set-up doesn't run it."}]}